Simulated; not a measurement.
{"formula": "CdZnGe2As4", "space_group": "I-4", "property": "lattice thermal conductivity", "of": {"temperature_K": 600}, "method": {"name": "the phonons' Boltzmann equation with three-phonon, four-phonon and isotope scattering, and wave-like tunnelling between branches, on forces from r²SCAN", "program": "The DFT code, phono3py 4.13 and FourPhonon 1.3, with our own scripts for the force constants", "known_error": "In our test of r²SCAN near 300 K on 44 crystals that are bonded in three dimensions, it lay typically 13% above single crystals' measured values and 50% above polycrystals', and one in ten was off by a factor of 2."}, "notes": ["Cd and Zn are ordered here on sites with like surroundings, over which a real sample may mix them at random. The conductivity is the ordered model's. Scattering by disorder is left out, so the disordered alloy's may be several times lower, above all where it mixes unlike masses.", "The conductivity is a mean over directions, for the perfect lattice as it is at 0 K, whether or not that survives to this temperature.", "The force constants were fitted to the forces in 178 randomly displaced supercells, with Born charges found by perturbation theory with r²SCAN.", "The strongest bonds set the cubic forces' share, which says little of a loosely held atom.", "The carriers' medians are weighted by the heat that each mode carries, and that of the free path needn't be the product of the other two. These medians follow whichever modes still carry the heat, so more scattering can raise them.", "Branches are counted from the lowest at each wavevector.", "The phonons' mesh has 1,210 wavevectors, and a listed mode's share of the heat is that of all its equivalent wavevectors together. The modes nearest Γ also stand for the longer waves that the mesh misses, so their shares, and those of the lowest frequencies, depend on the mesh. The four-phonon rates are sampled at random, so the lifetime and share of a mode that is scattered mostly that way can be far off.", "Tunnelling between branches is in the conductivity, and is left out of the shares of the heat and of the medians.", "The grains' walls are taken to scatter every phonon. The values by axis within one grain have the bulk crystal's tunnelling.", "Wavevectors q are in the reciprocal axes of the conventional cell."], "caution": "The crystal's structure or ground state is in some doubt; see the notes after the results.", "values": {"conductivity_W_per_m_K": 4.6, "conductivity_by_axis_W_per_m_K": {"a": 4.6, "b": 4.6, "c": 4.7}, "isotopically_pure_conductivity_W_per_m_K": 4.7, "conductivity_in_100_nm_grains_W_per_m_K": 2.5, "conductivity_by_axis_within_one_100_nm_grain_W_per_m_K": {"a": 2.5, "b": 2.5, "c": 2.3}, "frequency_below_which_heat_is_carried_in_100_nm_grains_cm-1": {"50%": 51, "90%": 126}, "percent_of_heat_by_the_lowest_three_branches_in_100_nm_grains": 56, "lattice_thermal_diffusivity_mm2_per_s": 2.7, "isochoric_heat_capacity_MJ_per_m3_K": 1.71, "heat_carriers": {"median_free_path_nm": 100, "median_speed_km_per_s": 2.3, "median_lifetime_ps": 42, "percent_of_heat_capacity_that_carries_half_the_heat": 0.45}, "frequency_below_which_heat_is_carried_cm-1": {"50%": 33, "90%": 103}, "percent_of_heat_by_frequency_cm-1": {"0 to 20": 17, "20 to 40": 44, "40 to 60": 15, "60 to 80": 7, "80 to 100": 7, "100 to 120": 4, "120 to 140": 2, "over 140": 4}, "percent_of_heat_by_branch": {"1": 30, "2": 26, "3": 21, "4": 2, "5": 4, "6": 2, "7 to 24": 16}, "modes_that_carry_the_most_heat": [{"branch": 3, "at": "q = (1/11, 0, 0)", "equivalent_wavevectors": 4, "frequency_cm-1": 22, "speed_km_per_s": 4.2, "lifetime_ps": 110, "percent_of_heat": 5.5}, {"branch": 3, "at": "q = (1/11, 0, 1/5)", "equivalent_wavevectors": 8, "frequency_cm-1": 36, "speed_km_per_s": 4.3, "lifetime_ps": 42, "percent_of_heat": 4.2}, {"branch": 1, "at": "q = (1/11, 0, 1/5)", "equivalent_wavevectors": 8, "frequency_cm-1": 16, "speed_km_per_s": 2.0, "lifetime_ps": 190, "percent_of_heat": 4.1}, {"branch": 2, "at": "q = (1/11, 0, 0)", "equivalent_wavevectors": 4, "frequency_cm-1": 15, "speed_km_per_s": 2.8, "lifetime_ps": 170, "percent_of_heat": 3.9}, {"branch": 3, "at": "q = (0, 0, 1/5)", "equivalent_wavevectors": 2, "frequency_cm-1": 25, "speed_km_per_s": 4.1, "lifetime_ps": 130, "percent_of_heat": 3.6}, {"branch": 1, "at": "q = (1/11, 0, 0)", "equivalent_wavevectors": 4, "frequency_cm-1": 14, "speed_km_per_s": 2.7, "lifetime_ps": 130, "percent_of_heat": 2.7}, {"branch": 2, "at": "q = (1/11, 0, 1/5)", "equivalent_wavevectors": 8, "frequency_cm-1": 23, "speed_km_per_s": 2.8, "lifetime_ps": 62, "percent_of_heat": 2.5}, {"branch": 2, "at": "q = (1/11, 1/11, 1/5)", "equivalent_wavevectors": 8, "frequency_cm-1": 22, "speed_km_per_s": 2.2, "lifetime_ps": 110, "percent_of_heat": 2.5}], "heat_capacity_weighted_anharmonic_linewidth_percent_of_frequency": 2.4, "cubic_forces_at_classical_thermal_displacements_percent_of_harmonic": 24, "four_phonon_percent_of_heat_carrying_phonons_scattering": 18, "tunnelling_percent_of_conductivity": 3}, "structure": {"cell": {"a": 5.818, "c": 11.29}, "sites": [["Cd", "2a", 0, 0, 0], ["Zn", "2c", 0, 0.5, 0.25], ["Ge", "2b", 0, 0, 0.5], ["Ge", "2d", 0, 0.5, 0.75], ["As", "8g", 0.2352, 0.2386, 0.6298]], "relaxed_in": "r²SCAN", "starting_structure": "a calculated one from the Open Quantum Materials Database"}, "ground_state": {"method": "r²SCAN", "program": "dft", "energy_above_hull_meV_per_atom": 10, "magnetic_order": "none"}, "notes_on_the_results": {"notes": ["The conductivity would be 22% higher without four-phonon scattering, and 1% lower in the relaxation-time approximation.", "Our own correction for the longest sound waves, which phono3py's mesh samples poorly, gives 15% of the conductivity.", "Tunnelling isn't calculated again for the mean values without four-phonon scattering, with one isotope of each element and in grains, but is held at 0.15 W/(m K).", "By the fitted force constants, the lowest optical mode at Γ is 59 cm⁻¹, moving the atoms mostly perpendicular to c, with 37% of its kinetic energy on As, 36% on Cd and 19% on Zn; and the lowest mode of the waves that double the cell, at q = (1/2, 1/2, 0), is 48 cm⁻¹, moving the atoms mostly perpendicular to c, with 51% of its kinetic energy on Cd and 36% on As.", "A separate calculation of its harmonic spectrum, by frozen waves, found no imaginary mode at its own wavevectors.", "The remaining notes are on the crystal's structure and ground state.", "In r²SCAN, a gap as narrow as this crystal's is often half the real one, or less."]}, "run_times": {"this_property": ["Drawing of randomly displaced supercells: 1 s on 4 vCPUs (Intel Xeon).", "r²SCAN single point, 182 runs: from 14 s (24 atoms, 32 k-points) to 60 s (40 atoms, 60 k-points) on 16 vCPUs, summing to 79 min.", "r²SCAN DFPT permittivity and Born charges with their ground state (8 atoms, 200 k-points, further k-points of its own for the field's response): 2.9 min on 16 vCPUs (AMD EPYC).", "phono3py and FourPhonon, phonon Boltzmann transport with three-phonon scattering and randomly sampled four-phonon processes, after a fit of force constants to given forces (8 atoms, 1,210 three-phonon q-points): 2.8 min on 16 vCPUs (AMD EPYC).", "Together these used 23 vCPU-hours."]}}